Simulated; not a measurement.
{"formula": "Ca2NiMnO6", "space_group": "P312", "property": "orbital make-up of the electronic states", "method": {"name": "r²SCAN+U (U = 2.4 eV on Ni and 1.7 eV on Mn), with Löwdin's projections of the states", "program": "our DFT code", "known_error": "In our tests on eleven compounds of Cr to Ni, VASP's U, which acts on other orbitals than our DFT code's, gave the d states 1 to 9 points more of the valence edge, in one made the lowest empty state another band's, and moved the d states' centre up by up to 0.4 eV and the anion's p down by up to 0.6 in the five where those were compared, while another choice of orbitals often changes a share by 10 to 60% of itself."}, "notes": ["Our DFT code projects the states on free atoms' orbitals, made orthogonal by Löwdin's method, and our own script averages over energy, so counts and shares are approximate.", "A shell's centre is the mean energy of the middle 80% of its filled states, over all its element's atoms, and its marks are the means around their 10% and 90% points. Its count includes its share of the bonds, so a formally empty shell has one too.", "What a shell has below the lowest energy that is counted, as in the 2s bands of N, O and F, is left out, so its count can be short.", "Energies are from the valence-band top, and states are counted down to −12 eV. A shell may have gaps between its marks, so its centre is a mean and needn't be a level. Weight in a distant band can pull a mark far out, and the centre too.", "The U lowers the filled states of the shell that it acts on and raises the empty ones, so these figures depend on its size.", "The shares of the highest filled and the lowest empty state are means over any states that are degenerate with them. Those within 0.3 eV can differ, since a flatter band nearby can outweigh that state.", "The rest of the states lies in shells that aren't named, such as most elements' outer s, or in no orbital, as between the atoms. Most metals' empty p shells aren't projected on, so their neighbours' counts and shares take in part of that weight.", "The empty d shell of Ca is projected on for the shares, and not for the counts.", "The d shell of Ca is wide enough to take in part of the neighbours' states, so its weight in the filled states can be too high.", "The remaining notes are on the crystal's structure and ground state.", "In our tests on oxides, the gap in r²SCAN with a U missed measured ones by 0.5 eV on average, and was about as often too wide as too narrow.", "r²SCAN+U can choose the wrong magnetic order, or give one to a crystal that really has none."], "caution": "The crystal's structure or ground state is in some doubt; see the notes after the results.", "values": {"filled_shells": {"Ni 3d": {"electrons_per_atom": 8.0, "centre_eV": -3.72, "lower_mark_eV": -5.3, "upper_mark_eV": -1.3}, "Mn 3d": {"electrons_per_atom": 4.8, "centre_eV": -3.53, "lower_mark_eV": -5.6, "upper_mark_eV": -0.9}, "O 2p": {"electrons_per_atom": 5.0, "centre_eV": -2.25, "lower_mark_eV": -4.7, "upper_mark_eV": -0.4}}, "shares_within_0.3_eV_of_the_valence_band_top_percent": {"O 2p": 86, "Mn 3d": 6, "Ni 3d": 4, "Ca 3d": 2, "the rest": 1}, "shares_within_0.3_eV_of_the_conduction_band_bottom_percent": {"O 2p": 46, "Ni 3d": 45, "Ca 3d": 3, "Mn 3d": 2, "the rest": 4}, "shares_of_the_highest_filled_state_percent": {"O 2p": 99, "the rest": 1}, "shares_of_the_lowest_empty_state_percent": {"Ni 3d": 48, "O 2p": 43, "Ca 3d": 3, "the rest": 6}, "other_spins_edge_below_the_valence_band_top_eV": 0.12, "other_spins_edge_above_the_conduction_band_bottom_eV": 0.06, "top_and_bottom_have_opposite_spins": true}, "structure": {"cell": {"a": 5.423, "c": 4.88}, "sites": [["Ca", "1a", 0, 0, 0], ["Ca", "1d", "1/3", "2/3", 0.5], ["Ni", "1e", "2/3", "1/3", 0], ["Mn", "1f", "2/3", "1/3", 0.5], ["O", "6l", 0.4012, 0.0679, 0.2479]], "relaxed_in": "r²SCAN+U (U = 2.4 eV on Ni and 1.7 eV on Mn)", "starting_structure": "a calculated one from the Alexandria database"}, "ground_state": {"method": "r²SCAN+U", "program": "our DFT code", "energy_above_hull_meV_per_atom": 23, "magnetic_order": "ferromagnetic", "kind_of_order_is_decided_in_this_method": false}, "notes_on_the_results": {"notes": ["The remaining notes are on the crystal's structure and ground state.", "The magnetic order is undecided, since the lowest states are too close to rank with confidence.", "The gap depends on the order: in r²SCAN+U and on the same k-points, another state, with opposed spins and no net moment, has a gap that is 0.05 eV wider."]}, "run_times": {"this_property": ["Our DFT code, r²SCAN+U single point with density of states, 2 runs (10 atoms, 180 k-points, 12×12×12 k-mesh for the density of states, spin-polarised): 37 to 56 s each on 16 vCPUs (AMD EPYC).", "Of these, the runs added for the analysis of the shells (methods run: r²SCAN+U) used 15 vCPU-minutes.", "Of these, the runs added for the analysis of the band edges (methods run: r²SCAN+U) used 9.9 vCPU-minutes.", "A calculation may also rest on runs that weren't added for it."]}}